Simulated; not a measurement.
{"formula": "Cs3GeF7", "space_group": "P4/mbm", "property": "lattice thermal conductivity", "of": {"temperature_K": 600}, "method": {"name": "the phonons' Boltzmann equation with three-phonon, four-phonon and isotope scattering, and wave-like tunnelling between branches, on forces from r²SCAN", "program": "The DFT code, phono3py 4.13 and FourPhonon 1.3, with our own scripts for the force constants", "known_error": "In our tests near 300 K, some in PBEsol, crystals that were too anharmonic for this method or had imaginary modes came out at 0.3 to 4 times the measured value."}, "notes": ["An element's sites are numbered in the order in which the structure lists them.", "Wavevectors q are in the reciprocal axes of the conventional cell.", "The remaining notes are on the crystal's structure and ground state.", "The gap of a halide in r²SCAN is typically 25 to 35% too narrow, by our tests."], "caution": "Some of these results are doubtful; see the notes after them.", "structure": {"cell": {"a": 8.349, "c": 6.26}, "sites": [["Cs", "2a", 0, 0, 0], ["Cs", "4h", 0.1924, 0.6924, 0.5], ["Ge", "2d", 0, 0.5, 0], ["F", "2b", 0, 0, 0.5], ["F", "4g", 0.1527, 0.6527, 0], ["F", "8k", 0.3924, 0.8924, 0.2054]], "relaxed_in": "r²SCAN", "starting_structure": "a measured one from the Crystallography Open Database"}, "values": {"conductivity_W_per_m_K": null}, "ground_state": {"method": "r²SCAN", "program": "dft", "energy_above_hull_meV_per_atom": 0, "magnetic_order": "none"}, "notes_on_the_results": {"notes": ["The conductivity isn't settled, since at 600 K the calculated widths of its phonons are on average 44.5% of their frequencies, counting none as over 100%, and we trust this perturbation theory only up to 8%. Without four-phonon scattering, whose calculated rates are unsure once they are so high, the mean width would be 13.9%. The fitted force constants give no imaginary phonon.", "The solution itself came to 0.43 W/(m K), as a mean over directions. That and the figures below may be far off, and count as no values. In our tests, crystals that were too anharmonic mostly came out at 0.4 to 0.9 times their measured conductivities, but CuI at 4 times. The force constants were fitted to the forces in 62 randomly displaced supercells, with Born charges found by perturbation theory with r²SCAN.", "By direction, the solution came to 0.43 W/(m K) in the plane of a and b, and 0.44 along c.", "The heat capacity is 2.01 MJ/(m³ K). In displacements as large as classical thermal motion's, the cubic forces are 29% of the harmonic ones. The strongest bonds set that figure, which says little of a loosely held atom. Over all the modes, most of which carry little heat, the phonons' widths are on average 44.5% of their frequencies, and would be 13.9% without four-phonon scattering. Four-phonon collisions make 50% of the scattering of those that carry the heat.", "Half of the heat is carried by phonons below 28 cm⁻¹, and nine tenths below 340, in a spectrum that reaches 621 and whose widest gap runs from 361 to 470. Half is carried by free paths of over 0.73 nm, in modes that hold 0.80% of the heat capacity. Half is carried by phonons that are faster than 1.5 km/s, and half by those that live longer than 0.78 ps. These medians follow whichever modes still carry the heat, so more scattering can raise them.", "By frequency, in steps of 50 cm⁻¹ from zero, the shares of the heat are 63, 9, 7, 3, 0, 0, 11 and 3%, with 3% above 400. By branch, counted from the lowest at each wavevector, the first 6 carry 11, 27, 20, 1, 1 and 1%, and the other 60 together 39%.", "These are the 8 modes with the largest shares of the heat on this mesh of 441 wavevectors, each with its number of equivalent wavevectors, its frequency, speed and lifetime, and their joint share: branch 2 at q = (1/7, 0, 1/9), ×8, 15 cm⁻¹, 1.7 km/s, 4.5 ps, 5.3%; branch 3 at q = (1/7, 0, 0), ×4, 15 cm⁻¹, 2.5 km/s, 3.5 ps, 4.9%; branch 2 at q = (1/7, 0, 0), ×4, 11 cm⁻¹, 1.9 km/s, 5.8 ps, 4.6%; branch 3 at q = (1/7, 0, 1/9), ×8, 26 cm⁻¹, 3.0 km/s, 1.0 ps, 3.6%; branch 2 at q = (1/7, 1/7, 0), ×4, 15 cm⁻¹, 1.8 km/s, 5.1 ps, 3.2%; branch 3 at q = (0, 0, 1/9), ×2, 19 cm⁻¹, 3.2 km/s, 2.5 ps, 3.1%; branch 2 at q = (0, 0, 1/9), ×2, 11 cm⁻¹, 1.8 km/s, 5.6 ps, 2.3%; branch 1 at q = (0, 0, 1/9), ×2, 11 cm⁻¹, 1.8 km/s, 5.6 ps, 2.3%. The modes nearest Γ also stand for the longer waves that the mesh misses, so their shares, and those of the lowest frequencies, depend on the mesh. The four-phonon rates are sampled at random, so the lifetime and share of a mode that is scattered mostly that way can be far off.", "It would be 44% higher without four-phonon scattering, the same with one isotope of each element, and the same by relaxation times, which treat every collision as resisting the flow. Tunnelling between modes gives 84% of it, or 0.37 W/(m K), which is left out of the shares of the heat above. Our own correction for the longest sound waves, which phono3py's mesh samples poorly, gives 2% of the conductivity. In grains of 100 nm, whose walls scatter every phonon, it is 0.43 W/(m K), or 100% as much. That includes 0.37 W/(m K) of tunnelling, which was calculated again with the walls' scattering added to the modes' widths. Of the heat in those grains, tunnelling aside, half is carried below 31 cm⁻¹ and nine tenths below 341, and the lowest three branches carry 56%. With tunnelling, the conductivity within such a grain is 0.43 W/(m K) along a, 0.43 along b and 0.44 along c. Tunnelling isn't calculated again for the mean values without four-phonon scattering and with one isotope of each element, but is held at 0.37 W/(m K).", "By the fitted force constants, the lowest optical mode at Γ is 42 cm⁻¹, moving the atoms mostly perpendicular to c, with 80% of its kinetic energy on Cs (65% on Cs1 and 15% on Cs2) and 12% on F; and the lowest mode of the waves that double the cell, at M, is 5 cm⁻¹, moving the atoms mostly perpendicular to c, with 74% of its kinetic energy on Cs (58% on Cs1 and 16% on Cs2) and 26% on F (13% on F3 and 12% on F2). Under 40 cm⁻¹ the fit can be off by tens of cm⁻¹, and can hide a weak instability. A mode can be low because its atoms are heavy, so these shares needn't show which atom is held most loosely.", "At 600 K its phonons are strongly damped. Heat then also shifts their frequencies, which is left out, and can change the value by a third or more.", "In its harmonic spectrum, by frozen waves, a mode at Γ or on the zone's boundary is too soft, beside the calculation's noise, to be sure of its frequency or that it's real."]}, "run_times": {"this_property": ["Drawing of randomly displaced supercells: 3 s on 4 vCPUs (AMD EPYC).", "r²SCAN single point, 62 runs: from 6 s (88 atoms, 2 k-points) to 32 s (110 atoms, 2×2×2 k-mesh) on 16 vCPUs (AMD EPYC), summing to 14 min.", "r²SCAN single point, 4 runs (66 atoms, 2 k-points): 17 to 22 s each on 4 vCPUs (AMD EPYC), summing to 81 s.", "r²SCAN DFPT permittivity and Born charges with their ground state (22 atoms, 24 k-points, further k-points of its own for the field's response): 14 s on 16 vCPUs (AMD EPYC).", "phono3py and FourPhonon, phonon Boltzmann transport with three-phonon scattering and randomly sampled four-phonon processes, after a fit of force constants to given forces (22 atoms, 441 three-phonon q-points): 4.0 min on 16 vCPUs (AMD EPYC).", "Together these used 5.1 vCPU-hours."]}}